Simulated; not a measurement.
{"formula": "K4CrCl6", "space_group": "P4/mnc", "property": "altermagnetism and spin splitting", "method": {"name": "r²SCAN+U+rVV10 (U = 1 eV on Cr)", "program": "dft", "known_error": "Its classing of a given order agreed with a second analysis for all 137 antiferromagnets in our tests, and r²SCAN overstated the largest splitting by 40% in the one metal that we set against photoemission (Yang et al., arXiv:2405.12575)."}, "notes": ["These values belong to the calculated collinear order, which may well not be the real one, and another order would have others.", "In the calculated order, spins are opposed in all of the Cr–Cr pairs at 7.24 Å and in none at 8.28 Å. The real crystal's pattern can be another.", "The splittings leave out spin–orbit coupling, and are between each band and the same band of the other spin at its k-point. A mean splitting is over a mesh of 251 k-points that is skewed to keep off the planes where symmetry allows no splitting. Bands are paired in order of energy, which understates a splitting where they cross.", "The remaining notes are on the crystal's structure and ground state.", "In our tests on five chlorides and bromides, the gap in r²SCAN with a U was up to 1.5 eV too narrow.", "r²SCAN+U+rVV10 can choose the wrong magnetic order, or give one to a crystal that really has none."], "caution": "Some of these results are doubtful; see the notes after them.", "values": {"is_altermagnet": true, "largest_spin_moment_within_a_sphere_μB": 3.44, "wave_type": "g", "mean_splitting_in_the_top_1_eV_of_filled_states_eV": 0.0, "mean_splitting_in_the_bottom_1_eV_of_empty_states_eV": 0.0, "largest_splitting_in_those_filled_states_eV": 0.001, "is_clearly_below_other_sorts_of_order": false, "best_other_order_less_best_altermagnet_meV_per_magnetic_atom": -0.2}, "structure": {"cell": {"a": 8.281, "c": 8.511}, "sites": [["K", "8g", 0.1578, 0.6578, 0.25], ["Cr", "2a", 0, 0, 0], ["Cl", "4e", 0, 0, 0.2787], ["Cl", "8h", 0.1111, 0.3024, 0]], "relaxed_in": "r²SCAN+U+rVV10 (U = 1 eV on Cr)", "starting_structure": "a calculated one from the Alexandria database"}, "ground_state": {"method": "r²SCAN+U+rVV10", "program": "dft", "energy_above_hull_meV_per_atom": 18, "magnetic_order": "antiferromagnetic", "kind_of_order_is_decided_in_this_method": false}, "notes_on_the_results": {"notes": ["It is an altermagnet, of g-wave type. No translation or inversion takes one spin's atoms to the other's, but a twofold rotation does. So the two spins' bands are split, with a sign that changes across four surfaces through Γ. Of the orders that were searched, the best that isn't an altermagnet lies within 0.5 meV per Cr of it, which is too close to rank. That compares the best order of each sort on the structure and k-points of the search's rougher runs, and so leaves out what each gains by relaxing. An order that alternates from cell to cell is no altermagnet. For each of the 5 distinct ways to double the cell, the one that is most like this order was also run, with no atom moved from this order's own relaxed structure. The lowest of those, which alternates across the (111) planes, lies within 0.5 meV per Cr of it, which is too close to rank. The energy that is given for the best other order counts the lowest of the doubled cells too.", "The remaining notes are on the crystal's structure and ground state.", "The magnetic order is undecided, since the lowest states are too close to rank with confidence. The spins lie 7.2 Å or more apart and hardly couple, so they would be paramagnetic at all but the lowest temperatures.", "The gap depends on the order: in r²SCAN+U+rVV10 and on the same k-points, another state, with a net moment of 4.0 μB per formula unit, has a gap that is 0.08 eV narrower."]}, "run_times": {"this_property": ["r²SCAN+U+rVV10 single point with band energies (22 atoms, 5×5×5 k-mesh, bands at 125 k-points, spin-polarised): 25 s on 16 vCPUs (AMD EPYC).", "r²SCAN+U+rVV10 single point, 6 runs (spin-polarised): from 15 s (22 atoms, 32 k-points) to 55 s (44 atoms, 16 k-points) on 16 vCPUs (Intel Xeon), summing to 3.7 min.", "Together these used 66 vCPU-minutes."]}}